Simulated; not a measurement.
{"formula": "C17H14FIO2S", "space_group": "P-1", "property": "electric field gradients and quadrupole couplings", "method": {"name": "r²SCAN+rVV10", "program": "dft", "known_error": "In our tests on 74 crystals, 83 quadrupole couplings of various elements lay typically 10% from the measured ones, and within 25% four times in five, though small ones can be far off."}, "notes": ["The gradients are for atoms at rest. Vzz is the tensor's principal value of largest size. A coupling is the size of eQVzz/h, for the isotope's tabulated quadrupole moment Q (Stone, IAEA, INDC(NDS)-0833, 2021). A site's number counts its element's sites in the structure's order.", "Spin–orbit coupling is left out, which can move the gradients at and beside I. In our tests it moved some heavy elements' by next to nothing, and Bi's in Bi₂Se₃ by over half.", "Our tests had no ²H. Where water or a CH₃, NH₃ or NH₄ group turns, a measured coupling is an average, and can be far smaller.", "The remaining notes are on the crystal's structure and ground state.", "In a crystal of molecules, the gap in r²SCAN+rVV10 was typically 35 to 45% narrower than by G₀W₀ in our tests."], "caution": "Some of these results are doubtful; see the notes after them.", "structure": {"cell": {"a": 7.256, "b": 10.214, "c": 10.844, "alpha": 75.82, "beta": 87.45, "gamma": 74.1}, "sites": [["C", "2i", 0.0134, 0.2166, 0.3177], ["C", "2i", 0.0105, 0.768, 0.1767], ["C", "2i", 0.0201, 0.6975, 0.5984], ["C", "2i", 0.0416, 0.0876, 0.7966], ["C", "2i", 0.0567, 0.7258, 0.8063], ["C", "2i", 0.127, 0.5587, 0.6319], ["C", "2i", 0.1637, 0.5853, 0.8446], ["C", "2i", 0.2009, 0.5034, 0.7548], ["C", "2i", 0.2357, 0.5215, 0.9739], ["C", "2i", 0.2588, 0.5702, 0.0786], ["C", "2i", 0.3381, 0.4491, 0.1804], ["C", "2i", 0.3595, 0.3344, 0.1273], ["C", "2i", 0.393, 0.425, 0.3077], ["C", "2i", 0.435, 0.1951, 0.1902], ["C", "2i", 0.445, 0.0799, 0.1258], ["C", "2i", 0.4681, 0.2862, 0.3729], ["C", "2i", 0.4911, 0.1733, 0.3166], ["H", "2i", 0.0252, 0.7906, 0.8741], ["H", "2i", 0.0425, 0.6839, 0.2636], ["H", "2i", 0.0827, 0.005, 0.884], ["H", "2i", 0.0788, 0.9275, 0.2498], ["H", "2i", 0.1002, 0.2478, 0.8789], ["H", "2i", 0.0977, 0.1085, 0.3487], ["H", "2i", 0.162, 0.0767, 0.7326], ["H", "2i", 0.1551, 0.4961, 0.5621], ["H", "2i", 0.2925, 0.3971, 0.7813], ["H", "2i", 0.3015, 0.0683, 0.1136], ["H", "2i", 0.381, 0.5106, 0.3525], ["H", "2i", 0.4499, 0.9332, 0.628], ["H", "2i", 0.4692, 0.021, 0.8193], ["H", "2i", 0.4972, 0.8965, 0.9693], ["O", "2i", 0.2938, 0.3779, 0.004], ["O", "2i", 0.382, 0.7536, 0.1633], ["S", "2i", 0.2249, 0.7468, 0.0818], ["I", "2i", 0.4529, 0.7547, 0.4338], ["F", "2i", 0.0539, 0.2487, 0.5208]], "relaxed_in": "r²SCAN+rVV10", "starting_structure": "a measured one from the Crystallography Open Database"}, "values": {"sites": {"C1": {"Vzz_1e21_V_per_m2": 2.18, "asymmetry": 0.19}, "C2": {"Vzz_1e21_V_per_m2": 2.06, "asymmetry": 0.22}, "C3": {"Vzz_1e21_V_per_m2": -4.54, "asymmetry": 0.72}, "C4": {"Vzz_1e21_V_per_m2": 1.01, "asymmetry": 0.12}, "C5": {"Vzz_1e21_V_per_m2": 2.78, "asymmetry": 0.09}, "C6": {"Vzz_1e21_V_per_m2": 2.25, "asymmetry": 0.26}, "C7": {"Vzz_1e21_V_per_m2": 1.69, "asymmetry": 0.91}, "C8": {"Vzz_1e21_V_per_m2": 3.18, "asymmetry": 0.22}, "C9": {"Vzz_1e21_V_per_m2": -3.35, "asymmetry": 0.56}, "C10": {"Vzz_1e21_V_per_m2": 1.05, "asymmetry": 0.35}, "C11": {"Vzz_1e21_V_per_m2": 1.92, "asymmetry": 0.69}, "C12": {"Vzz_1e21_V_per_m2": -3.41, "asymmetry": 0.81}, "C13": {"Vzz_1e21_V_per_m2": 2.06, "asymmetry": 0.36}, "C14": {"Vzz_1e21_V_per_m2": 2.37, "asymmetry": 0.23}, "C15": {"Vzz_1e21_V_per_m2": 0.93, "asymmetry": 0.73}, "C16": {"Vzz_1e21_V_per_m2": -2.78, "asymmetry": 0.43}, "C17": {"Vzz_1e21_V_per_m2": 2.05, "asymmetry": 0.15}, "H1": {"Vzz_1e21_V_per_m2": 2.91, "asymmetry": 0.08, "isotope": "2H", "quadrupole_coupling_size_MHz": 0.201, "highest_NQR_line_MHz": 0.155}, "H2": {"Vzz_1e21_V_per_m2": 2.73, "asymmetry": 0.03, "isotope": "2H", "quadrupole_coupling_size_MHz": 0.189, "highest_NQR_line_MHz": 0.143}, "H3": {"Vzz_1e21_V_per_m2": 2.77, "asymmetry": 0.03, "isotope": "2H", "quadrupole_coupling_size_MHz": 0.192, "highest_NQR_line_MHz": 0.145}, "H4": {"Vzz_1e21_V_per_m2": 2.79, "asymmetry": 0.03, "isotope": "2H", "quadrupole_coupling_size_MHz": 0.193, "highest_NQR_line_MHz": 0.146}, "H5": {"Vzz_1e21_V_per_m2": 2.7, "asymmetry": 0.02, "isotope": "2H", "quadrupole_coupling_size_MHz": 0.186, "highest_NQR_line_MHz": 0.141}, "H6": {"Vzz_1e21_V_per_m2": 2.89, "asymmetry": 0.07, "isotope": "2H", "quadrupole_coupling_size_MHz": 0.2, "highest_NQR_line_MHz": 0.153}, "H7": {"Vzz_1e21_V_per_m2": 2.83, "asymmetry": 0.02, "isotope": "2H", "quadrupole_coupling_size_MHz": 0.195, "highest_NQR_line_MHz": 0.148}, "H8": {"Vzz_1e21_V_per_m2": 2.88, "asymmetry": 0.06, "isotope": "2H", "quadrupole_coupling_size_MHz": 0.199, "highest_NQR_line_MHz": 0.152}, "H9": {"Vzz_1e21_V_per_m2": 2.79, "asymmetry": 0.06, "isotope": "2H", "quadrupole_coupling_size_MHz": 0.193, "highest_NQR_line_MHz": 0.147}, "H10": {"Vzz_1e21_V_per_m2": 2.79, "asymmetry": 0.03, "isotope": "2H", "quadrupole_coupling_size_MHz": 0.193, "highest_NQR_line_MHz": 0.146}, "H11": {"Vzz_1e21_V_per_m2": 2.85, "asymmetry": 0.07, "isotope": "2H", "quadrupole_coupling_size_MHz": 0.197, "highest_NQR_line_MHz": 0.151}, "H12": {"Vzz_1e21_V_per_m2": 2.86, "asymmetry": 0.08, "isotope": "2H", "quadrupole_coupling_size_MHz": 0.198, "highest_NQR_line_MHz": 0.152}, "H13": {"Vzz_1e21_V_per_m2": 2.83, "asymmetry": 0.03, "isotope": "2H", "quadrupole_coupling_size_MHz": 0.196, "highest_NQR_line_MHz": 0.149}, "H14": {"Vzz_1e21_V_per_m2": 2.71, "asymmetry": 0.04, "isotope": "2H", "quadrupole_coupling_size_MHz": 0.187, "highest_NQR_line_MHz": 0.142}, "O1": {"Vzz_1e21_V_per_m2": 14.4, "asymmetry": 0.3, "isotope": "17O", "quadrupole_coupling_size_MHz": 8.9, "highest_NQR_line_MHz": 2.62}, "O2": {"Vzz_1e21_V_per_m2": 16.5, "asymmetry": 0.26, "isotope": "17O", "quadrupole_coupling_size_MHz": 10.2, "highest_NQR_line_MHz": 3.02}, "S": {"Vzz_1e21_V_per_m2": -19.3, "asymmetry": 0.26, "isotope": "33S", "quadrupole_coupling_size_MHz": 32.4, "highest_NQR_line_MHz": 16.4}, "I": {"Vzz_1e21_V_per_m2": 108, "asymmetry": 0.03, "Vzz_axis": "towards a neighbouring C", "isotope": "127I", "quadrupole_coupling_size_MHz": 1805, "highest_NQR_line_MHz": 541}, "F": {"Vzz_1e21_V_per_m2": 27.1, "asymmetry": 0.18}}}, "ground_state": {"method": "r²SCAN+rVV10", "program": "dft", "energy_above_hull_meV_per_atom": 224, "magnetic_order": "none"}, "notes_on_the_results": {"notes": ["By Löwdin's projections, I's p orbital along the axis of Vzz holds 1.08 electrons, and the two across it 1.94 each on average. These counts move charge from anions to cations, so they compare only between sites with like neighbours, and to about 0.03 electron. In our tests such counts followed large changes of a gradient, but not always those of about 10%.", "Where the asymmetry is near 1, Vzz's sign and axis say little.", "The remaining notes are on the crystal's structure and ground state.", "Its volume ends 5% smaller than in the measured structure from which it began. The calculation leaves out thermal and zero-point expansion."]}, "run_times": {"this_property": ["r²SCAN+rVV10 single point with electric field gradients (72 atoms, 60 k-points): 32 s on 16 vCPUs (AMD EPYC).", "r²SCAN+rVV10 single point (72 atoms, 60 k-points): 43 s on 16 vCPUs (AMD EPYC).", "Together these used 20 vCPU-minutes."]}}